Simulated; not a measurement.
{"film": "amorphous In–Ga–Zn oxide (In:Ga:Zn = 2:3:1)", "defect": "one added H", "method": "Plane-wave PAW DFT in VASP 6.6.1, with the potentials In_d, Ga_d_GW, Zn, O and H, at 450 eV, in a periodic amorphous cell of about 72 metal atoms, made self-consistent at the one k-point (¼, ¼, ¼). Each run begins with a rough one in PBEsol, which in a charged cell gives a BRMIX warning, as it starts from neutral atoms. Every run is a single point at a structure that r²SCAN relaxed in our DFT code, in a cell that a learned potential had quenched. A defect's structure is a minimum from a search about one site. It needn't be the lowest there, nor its charge the stable one. The cell has one defect for about 100 O, and a uniform background cancels any charge. Its O are matched to the perfect film's by the least movement, which also names any vacant site, and a distance from the defect is from the nearest of that site and its H. r²SCAN and LAK are meta-GGAs, and HSE06 is a screened hybrid. A shift is a core electron's binding energy, as XPS sees it, less its element's mean in the perfect cell. An initial-state shift has no hole, and is that of the depth of r²SCAN's 1s level, for the metals too. A shift with the hole comes from the cost in total energy of taking an electron from one atom's O 1s, In 3d, Ga 2p or Zn 2p shell and out of the cell, while the valence electrons relax, without spin, and the atoms and the other core electrons are held. That cost less the 1s level's depth is set against its mean over eight O, or two atoms of that metal, drawn at random from the perfect cell, and the difference is added to the initial-state shift. A defect's cell is aligned with the perfect one on the levels of the half of the atoms that lie furthest from the defect. The atoms described are any hydroxyl's O, the nearest metal to any H on metal and, where electrons are trapped, the nearby metal or pair of metals whose spheres gain most s electrons in r²SCAN. Beside an H, those must also match the metals that hold the electrons in our DFT code. If that leaves no O or no metal, the most changed one is added, which is that within 4 Å whose 1s level the defect moves most, up or down. In, Ga and Zn count as bonded to O within 2.65, 2.35 and 2.5 Å, and to H within 2.45, 2.2 and 2.25, and H to O within 1.3.", "film's_making": "The film is modelled by 8 cubic, periodic and stoichiometric cells of 174 atoms, with no surface and no hydrogen of their own. A learned potential cooled each from a melt, at 10 K/ps from 1,900 to 700 K, at no pressure. r²SCAN relaxed the cells to zero pressure, though a cube keeps a shear stress of about 1 GPa, and aged them: it put a vacancy (neutral, and +2) or a proton at each O, or a hydride beside each metal atom, relaxed, undid that and relaxed again, and kept any form that was over 0.04 eV lower with no O–O or metal–metal bond. A wider search can still find lower ones. A sputtered or ALD film isn't made so, and its structure may differ.", "known_errors": "An initial-state shift can have the wrong sign beside a defect: in our first 450 or so defects, r²SCAN's hole added 0.4 to 1.0 eV at a hydroxyl, and took 0.3 to 1.0 eV from a metal with trapped electrons, 0.2 ± 0.1 from a hydride's metal and 0.1 ± 0.2 from an O beside a vacancy. Beside a charged defect that was alone, with no free carriers, the shifts would be roughly 0.2 eV higher for each positive charge and lower for each negative one, which can be 100% of them, and that isn't added. The few drawn atoms leave the zero of the shifts with a hole unsure by about 0.04 eV, or 8% of a shift of 0.5 eV. In five defects' cells, a cutoff of 600 eV or four k-points moved r²SCAN's shifts by at most 0.01 eV, or 2% of their mean size. Between gases, such shifts were within about 5% of those of PySCF with all electrons, though each metal had only two or three gases. No larger cell was tried, and no second code has repeated a film.", "lab_check": "Against hydroxyls' measured O 1s shifts in eight crystalline hydroxides and oxyhydroxides, r²SCAN's were 14% (0.16 eV) off on average, mostly too small, which passes our bar of 25%. LAK's and HSE06's were 12% off. In amorphous InGaZnO₄, ZnGa₂O₄ and ZnAl₂O₄, seven separations of O 1s from a metal's line, less the same in that metal's own oxide, were 92% (0.23 eV) off in r²SCAN, which misses that bar, though the sources themselves scatter by 0.1 to 0.3 eV. The shifts of metal–metal bonds in GaSe and InSe had the right sign and were 33% too small, but are too few for a test. No shift at a vacancy or a hydride was checked.", "series": "XPS shifts: added H atoms in amorphous In–Ga–Zn oxide (In:Ga:Zn = 2:3:1)", "cell": {"name": "cell 3, site 137", "atoms_with_no_defect": "In24 Ga36 Zn12 O102", "side_Å": 12.95, "film's_density_g/cm³": 5.81}, "charge": "−1", "hydrogen_is": "H on metal", "atoms_within_4_Å_of_the_defect_or_described_below,_by_their_numbers_in_this_cell,_xyz_in_Å": "H 174: 0.00 0.00 0.00; Zn 65: -1.50 0.44 0.33; Zn 61: 1.05 1.36 -0.46; In 11: 0.72 -2.04 1.37; O 130: 2.15 -1.69 -0.15; O 113: 0.95 -0.42 2.58; O 125: 1.91 0.43 -2.05; O 73: 1.12 2.25 1.49; O 168: -0.94 0.38 -2.85; O 117: -2.12 2.22 -0.07; Ga 55: 0.22 1.33 2.78; O 128: -1.59 1.09 2.41; O 137: -3.02 -0.78 0.24; O 77: 0.33 2.83 -1.64; O 122: -1.26 -2.78 1.36; Ga 53: -0.55 -1.40 -3.04; O 132: -1.55 -2.49 -1.97; Ga 39: 2.55 -1.49 -2.01; O 120: 2.87 2.39 -0.35; Zn 63: 3.74 -0.66 0.34; Ga 38: -1.50 3.16 -1.52; In 20: 0.75 1.66 -3.44; Ga 25: 2.98 2.17 1.49", "about_this_form": ["This form came from a search for H on metal, which usually isn't the lowest at this charge: in r²SCAN a hydroxyl beside a metal–metal bond is often lower.", "The film doesn't go back once this defect is undone, so its changes include a lasting rearrangement."], "atoms": [{"line": "O 1s of atom 132", "is": "the most changed O within 4 Å", "neighbours_(and_how_many_O_each_metal_has)": "Ga at 1.83 Å (4 O), Ga at 1.87 Å (4 O), In at 2.20 Å (6 O)", "from_the_defect_Å": 3.54, "in_the_perfect_film": "Ga at 1.86 Å (4 O), Ga at 1.92 Å (4 O), In at 2.44 Å (6 O), In at 2.62 Å (5 O)", "moved_from_there_Å": 0.32, "initial-state_shift_in_r²SCAN_eV": 0.22, "of_which_the_change_from_the_perfect_film_eV": -0.55, "shift_with_the_hole_eV": {"r²SCAN": 0.38, "LAK": 0.4, "HSE06": 0.41}}, {"line": "Zn 2p of atom 65", "is": "the nearest metal to an H on metal", "neighbours": "O at 1.93, 1.95 and 2.18 Å; H at 1.60 Å; nearest metal Zn at 2.82 Å", "from_the_defect_Å": 1.6, "in_the_perfect_film": "O at 1.86, 1.95, 1.98 and 2.08 Å; nearest metal Zn at 2.85 Å", "moved_from_there_Å": 0.24, "initial-state_shift_in_r²SCAN_eV": 1.12, "of_which_the_change_from_the_perfect_film_eV": 1.13, "shift_with_the_hole_eV": {"r²SCAN": 0.7, "LAK": 0.65, "HSE06": 0.7}}], "other_atoms_within_4_Å": {"columns": "the atom (and its neighbours), its distance from the defect in Å, its initial-state shift in r²SCAN, and the change in that from the perfect film, in eV", "rows": ["Zn 61 (4 O and 1 H, was 5 O) 1.77 0.52 0.52", "In 11 (4 O, was 5 O) 2.56 0.40 0.03", "O 130 (InGaZn) 2.74 0.00 -0.03", "O 113 (InGa2, was InZn2) 2.78 -0.51 -0.20", "O 125 (In2GaZn) 2.83 -0.45 -0.05", "O 73 (Ga2Zn) 2.92 0.04 0.17", "O 168 (InGa2) 3.03 0.05 -0.01", "O 117 (InGaZn) 3.07 -0.01 0.03", "Ga 55 (4 O) 3.09 -0.01 -0.38", "O 128 (InGa2Zn) 3.09 0.74 0.07", "O 137 (InGaZn2) 3.13 0.73 0.12", "O 77 (InGaZn2) 3.28 0.16 -0.06", "O 122 (In2Ga) 3.34 -0.23 0.16", "Ga 53 (4 O) 3.39 0.05 -0.13", "Ga 39 (5 O) 3.58 -0.05 0.10", "O 120 (InGaZn2) 3.75 -0.14 -0.14", "Zn 63 (5 O) 3.81 0.20 -0.13", "Ga 38 (4 O) 3.82 -0.46 -0.02", "In 20 (6 O) 3.89 0.32 -0.02", "Ga 25 (4 O) 3.97 0.27 0.00"]}, "initial-state_shifts_in_r²SCAN_of_the_cell's_102_O": {"mean_change_from_the_perfect_film_of_the_12_within_4_Å_eV": -0.04, "greatest_eV": {"here": 0.9, "at_the_same_sites_in_the_perfect_film": 0.82}, "number_over_+0.8_eV": {"here": 2, "at_the_same_sites_in_the_perfect_film": 3}}, "rough_addition_to_the_shifts_beside_the_defect_if_it_were_alone,_with_no_background_or_free_carriers,_as_a_point_charge_in_the_film's_calculated_static_permittivity_eV": -0.2, "mean_seconds_for_one_hole_on_16_vCPUs,_with_the_last_two_starting_from_r²SCAN's_orbitals": {"the start in PBEsol": 302, "r²SCAN": 417, "LAK": 538, "HSE06": 2928}, "run_times": ["r²SCAN ground state, with core levels and field gradients, in VASP, 2 runs (174 to 175 atoms): 567 to 784 s each on 16 vCPUs (AMD EPYC, Intel Xeon).", "single points with a core hole in r²SCAN, then LAK, then HSE06, in VASP, 2 runs (175 atoms): 4,066 to 4,309 s each on 16 vCPUs (AMD EPYC, Intel Xeon).", "LAK ground state, with core levels and field gradients, in VASP (175 atoms): 854 s on 16 vCPUs (AMD EPYC).", "HSE06 ground state, with core levels and field gradients, in VASP (175 atoms): 3,737 s on 16 vCPUs (Intel Xeon)."]}